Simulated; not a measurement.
{"title": "In dissolved in AuAl₂", "series": ["Guests in AuAl₂, on the Al site", "Guests in AuAl₂, on the Au site", "In in intermetallic compounds, on a host atom's site"], "method": "Plane-wave PAW DFT in our DFT code, in a neutral periodic cell of the ideal crystal, of fixed size, at 0 K, with no zero-point energy or spin–orbit coupling. The learned potential PET-MAD-S 1.6 proposed starting structures, and gives none of the values. r²SCAN relaxed them with quicker settings: a 2×2×2 k-mesh, a smearing of 0.2 eV, coarser grids, larger cores for a host's late metals, and plane waves that fade out around 390 eV. r²SCAN's energies are single points at those structures, on a 6×6×6 mesh (interpolated from a coarser one) with that cutoff at 450 eV and a search for lower electronic and magnetic states, and are extrapolated from a smearing of 0.1 eV to none. PBEsol, RPBE and optB86b-vdW gave single points on the coarse mesh, with spin only where r²SCAN has moments and with those structures stretched to each one's own lattice, and take r²SCAN's correction for the mesh.", "definitions": "A solution energy is that of putting one guest atom in the crystal, and is positive where that costs energy. The guest comes from body-centred tetragonal In. A removed host atom goes to a reservoir at either of two limits. Each is where the host meets that pure element (face-centred cubic Au; face-centred cubic Al) or, if that comes first, where the other element's vacancies cost nothing. Each method has its own limits, which are named as in r²SCAN. These are outer bounds, which ignore antisites, the host's other compounds and any that the guest would form. A relaxation volume is by how much the defect would swell a free crystal, from the cell's pressure. The strain energy is roughly what that swelling would take off the solution energy, and hasn't been taken off. A route's highest saddle includes the making of any vacancy, and so is its activation energy in equilibrium, along its easiest direction. Routes and sites that aren't listed aren't compared, and may be lower.", "known_errors": "These solution energies haven't been checked against measurements. In compounds, activation energies were on average 51% off the measured ones, and 9 of 10 were too high. That misses our mark for the values. In tests, a final mesh 1.6 times as dense moved 9 solution energies by 0.03 eV on average (0.9% of their size, and 0.06 eV at most). Cells of twice the size moved 15 solution energies by 0.05 eV on average (1.4% of their size, and 0.19 eV at most). VASP in our DFT code's place moved 9 solution energies by 0.01 eV on average (0.3% of their size, and 0.03 eV at most).", "host": {"name": "AuAl₂", "structure": "fluorite", "space_group": "Fm-3m (225)", "r²SCAN lattice constants, Å": [6.012, 6.012, 6.012], "r²SCAN bulk modulus, GPa": 118, "supercell": "96 sites, at least 12.02 Å from their images", "formation energy, eV per atom": {"r²SCAN": -0.48, "PBEsol": -0.45, "RPBE": -0.42, "optB86b-vdW": -0.44}, "r²SCAN mean Bader charges, e": {"Au": -3.81, "Al": 1.9}, "r²SCAN chemical potentials, in eV from the pure elements'": {"Au-rich": {"Au": 0.0, "Al": -0.73}, "Al-rich": {"Au": -1.45, "Al": 0.0}}}, "sites": {"on the Au site": {"solution energy, eV": {"against pure Au": {"r²SCAN": 2.16, "PBEsol": 2.26, "RPBE": 2.36, "optB86b-vdW": 2.29}, "Au-rich": {"r²SCAN": 2.16, "PBEsol": 2.26, "RPBE": 2.36, "optB86b-vdW": 2.29}, "Al-rich": {"r²SCAN": 0.71, "PBEsol": 0.9, "RPBE": 1.11, "optB86b-vdW": 0.97}}, "agreement": "r²SCAN, PBEsol, RPBE and optB86b-vdW put its value against pure Au from 2.16 to 2.36 eV, a spread of 9% of r²SCAN's value.", "in r²SCAN": {"guest's nearest atoms' distances, Å": {"Al": [2.75, 2.75, 2.75, 2.75, 2.75, 2.75, 2.75, 2.75]}, "guest's Bader charge, e": -2.2, "guest's Bader volume, Å³": 35.2, "guest's moment, μB": 0.0, "relaxation volume, Å³": 9.2, "those distances in the perfect crystal, Å": {"Al": [2.6, 2.6, 2.6, 2.6, 2.6, 2.6, 2.6, 2.6]}, "guest's distance from the site, Å": 0.0, "largest move of a host atom, Å": 0.15, "strain energy of the fixed cell, eV": 0.02, "atoms around the guest (x y z from it, Å)": "Al -1.59 -1.59 -1.59; Al 1.59 -1.59 -1.59; Al 1.59 1.59 -1.59; Al -1.59 -1.59 1.59; Al -1.59 1.59 1.59; Al -1.59 1.59 -1.59; Al 1.59 1.59 1.59; Al 1.59 -1.59 1.59"}}, "on the Al site": {"solution energy, eV": {"against pure Al": {"r²SCAN": 0.63, "PBEsol": 0.62, "RPBE": 0.7, "optB86b-vdW": 0.71}, "Au-rich": {"r²SCAN": -0.1, "PBEsol": -0.06, "RPBE": 0.07, "optB86b-vdW": 0.05}, "Al-rich": {"r²SCAN": 0.63, "PBEsol": 0.62, "RPBE": 0.7, "optB86b-vdW": 0.71}}, "agreement": "r²SCAN, PBEsol, RPBE and optB86b-vdW put its value against pure Al from 0.62 to 0.71 eV, a spread of 14% of r²SCAN's value.", "in r²SCAN": {"guest's nearest atoms' distances, Å": {"Au": [2.71, 2.71, 2.72, 2.72], "Al": [3.04, 3.04, 3.04, 3.04, 3.04, 3.04]}, "guest's Bader charge, e": 0.5, "guest's Bader volume, Å³": 19.6, "guest's moment, μB": 0.0, "relaxation volume, Å³": 7.8, "those distances in the perfect crystal, Å": {"Au": [2.6, 2.6, 2.6, 2.6], "Al": [3.01, 3.01, 3.01, 3.01, 3.01, 3.01]}, "guest's distance from the site, Å": 0.0, "largest move of a host atom, Å": 0.11, "strain energy of the fixed cell, eV": 0.01, "atoms around the guest (x y z from it, Å)": "Au -1.57 -1.57 1.57; Au -1.57 1.57 -1.57; Au 1.57 1.57 1.57; Au 1.57 -1.57 -1.57; Al 0.00 0.00 -3.04; Al 0.00 -3.04 0.00; Al -3.04 0.00 0.00; Al 0.00 3.04 0.00; Al 0.00 0.00 3.04; Al 3.04 0.00 0.00"}}}, "compared": {"Au-rich": {"lowest of these sites": {"r²SCAN": "Al site", "PBEsol": "Al site", "RPBE": "Al site", "optB86b-vdW": "Al site"}, "each route's highest saddle over the guest on its lowest site, eV": {"by Al vacancies": {"r²SCAN": 2.09, "PBEsol": 2.02, "RPBE": 1.54, "optB86b-vdW": 1.81}}}, "Al-rich": {"lowest of these sites": {"r²SCAN": "Al site", "PBEsol": "Al site", "RPBE": "Al site", "optB86b-vdW": "Al site"}, "each route's highest saddle over the guest on its lowest site, eV": {"by Al vacancies": {"r²SCAN": 2.82, "PBEsol": 2.7, "RPBE": 2.17, "optB86b-vdW": 2.47}}}}, "run_times": ["r²SCAN relaxation of the perfect supercell, in our DFT code (96 atoms): 43 s on 16 vCPUs (AMD EPYC).", "r²SCAN single points at the full cutoff, on the fine mesh with a search for lower electronic states, and on the coarse mesh, in our DFT code, 3 runs (96 atoms): 24 to 25 s each on one H100.", "single points in PBEsol, RPBE, optB86b-vdW, in our DFT code, 3 runs (96 atoms): 9 to 14 s each on one H100.", "relaxations of a reference crystal or molecule in each functional, in our DFT code, 8 runs (1 to 3 atoms): 5 to 18 s each on 8 vCPUs (AMD EPYC, Intel Xeon).", "a search for single sites' forms with the learned potential PET-MAD-S 1.6, which only proposes structures, 2 runs (96 atoms): 55 to 63 s each on 4 vCPUs (AMD EPYC).", "r²SCAN relaxations of one site, in our DFT code, 2 runs (96 atoms): 56 s each on 8 vCPUs (AMD EPYC 9755)."]}